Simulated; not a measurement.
{"formula": "CuMg2AlSe4", "space_group": "I-42m", "property": "point defect", "of": {"defect": "Si on Al's site"}, "method": {"name": "HSE06 supercell at one k-point, with the atoms held where r²SCAN left them after a search in PBEsol, and corrected for its size", "program": "VASP 6.6.1, with our DFT code for the band gap and the permittivities, and pydefect 0.10.1 for the correction", "known_error": "Twenty donors' levels were 0.13 eV from measured ones on average, but the eight deeper than 0.1 eV were 0.3 off and the worst 1.2."}, "notes": ["Charges from +1 to −1 were calculated, in a supercell of 48 atoms whose images lie 10.8 Å apart. There, at one mean-value k-point, away from Γ, VASP relaxed twelve defect structures with PBEsol, and then, with r²SCAN, the best at each charge that the defect held. A relaxation stops, often at its first step in the second functional, once it is predicted to gain under 4 meV more in the first or 8 meV in the second, and that gain is counted. One that runs out of steps may have up to 50 meV left. The size correction (after Kumagai and Oba) uses a static permittivity of 7.5 to 7.7 by axis.", "Only the nearest neighbours are listed, so longer bonds may be left out.", "The remaining notes are on the crystal's structure and ground state.", "r²SCAN puts Cu's and Ag's filled d levels too high, so such a compound's gap is typically 0.6 to 1.1 eV too narrow, and can close."], "caution": "Some of these results are doubtful; see the notes after them.", "values": {"host_band_gap_eV": 2.72, "stable_charges": [1, -1], "further_charges_may_be_stable": true, "transition_levels": [{"charges": "+1/-1", "above_valence_band_eV": 2.27, "below_conduction_band_eV": 0.44}]}, "structure": {"cell": {"a": 5.767, "c": 11.493}, "sites": [["Cu", "2a", 0, 0, 0], ["Mg", "4d", 0, 0.5, 0.25], ["Al", "2b", 0, 0, 0.5], ["Se", "8i", 0.2457, 0.2457, 0.3844]], "relaxed_in": "r²SCAN", "starting_structure": "a calculated one from the Alexandria database"}, "ground_state": {"method": "r²SCAN", "program": "our DFT code", "energy_above_hull_meV_per_atom": 18, "magnetic_order": "none"}, "notes_on_the_results": {"notes": ["VASP then ran HSE06 on three of the defect's structures and on the perfect cell, with the atoms held. Those are the states that were stable in r²SCAN or might become so, and the hybrid hasn't tested any other charge. The valence-band top is the perfect cell's highest level, moved by r²SCAN's step from its k-point to the true top, and the gap of 2.7 eV is HSE06's by our DFT code.", "As the Fermi level rises through the gap, the defect's charge goes from +1 to −1. (+1/−1) lies 2.27 eV above the valence-band top and 0.44 eV below the conduction-band bottom. It takes more than one electron at once, but there the charge 0 lies 0.05 eV higher, so near that a negative U isn't shown.", "Counting from the valence-band top, the study from r²SCAN's energies, in the same gap, has (+1/−1) at 2.20 eV.", "At a charge of +1, it has 4 Se at 2.32 Å, where Al had 4 Se at 2.40 Å. At a charge of −1, it has 3 Se at 2.38 to 2.46 Å, 1 Cu at 2.86 Å and 1 Mg at 2.91 Å, where Al had 4 Se at 2.40 Å (of which 1 Se is now 3.92 Å away), and lies 1.6 Å off the site.", "HSE06 often makes so wide a gap too narrow, by a few tenths of an eV or, in the widest, by over 2 eV, so levels may lie further from one edge or both than is given, and one just inside the true gap may be missed."]}, "run_times": {"this_property": ["Our DFT code, r²SCAN single point (8 atoms, 75 k-points): 10 s on 4 vCPUs (AMD EPYC).", "Our DFT code, HSE06 single point with band energies (8 atoms, 75 k-points, bands at 2 k-points): 40 s on 16 vCPUs (AMD EPYC).", "Our DFT code, r²SCAN single point with band energies (8 atoms, 5×5×5 k-mesh, bands at 4 k-points): 11 s on 4 vCPUs (AMD EPYC).", "Our DFT code, r²SCAN DFPT Γ-point phonons, permittivity and Born charges with their ground state (8 atoms, 75 k-points, further k-points of its own for the field's response): 34 s on 16 vCPUs (AMD EPYC).", "pydefect, finite-size charge corrections, 18 runs: 2 to 3 s each on 4 vCPUs, summing to 48 s.", "Its runs, timed or not, include those on the perfect crystal, and the semilocal search for the defect's structures."]}}